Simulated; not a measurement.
{"formula": "VNi4Pt", "space_group": "F-43m", "property": "Bader charges", "method": {"name": "r²SCAN, with Bader's analysis of the density", "program": "our DFT code", "known_error": "In our tests on over 100 crystals, our DFT code's and VASP's mean charges of an element differed by 0.01 e in the median, and by about 0.3 e at most, in perchlorates, where our DFT code's match a calculation with all the electrons."}, "notes": ["A Bader charge is not an oxidation state: in a salt it's usually smaller, and in an alloy it also counts how the atoms share the space.", "Our own script averages the atoms' charges, and gives any maximum of the density on a bond between two like atoms of a non-metal or metalloid to those atoms.", "Electrons between the atoms, as in an electride, count as an atom's unless the density has a maximum there.", "The values leave out spin–orbit coupling."], "caution": "The crystal's structure or ground state is in some doubt; see the notes after the results.", "values": {"mean_charges_e": {"V": 1.33, "Ni": -0.13, "Pt": -0.83}, "mean_basin_volumes_Å3": {"V": 9.7, "Ni": 10.5, "Pt": 18.0}}, "structure": {"cell": {"a": 6.535}, "sites": [["V", "4a", 0, 0, 0], ["Ni", "16e", 0.6251, 0.6251, 0.6251], ["Pt", "4c", 0.25, 0.25, 0.25]], "relaxed_in": "r²SCAN", "starting_structure": "a calculated one from the Alexandria database"}, "ground_state": {"method": "r²SCAN", "program": "our DFT code", "energy_above_hull_meV_per_atom": 83, "magnetic_order": "ferrimagnetic"}, "notes_on_the_results": {"notes": ["The remaining notes are on the crystal's structure and ground state.", "DFT often gives a metal weak moments that the real one lacks, so this one's may not be real."]}, "run_times": {"this_property": ["Our DFT code, r²SCAN single point with Bader charges (6 atoms, 11×11×11 k-mesh, spin-polarised): 37 s on 4 vCPUs (AMD EPYC)."]}}